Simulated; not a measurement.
{"formula": "Fe2HfGe", "space_group": "Fm-3m", "property": "surface energy and band edges", "of": {"face": "(1 1 0)", "termination": "Fe2HfGe, with Fe2HfGe at 2.10 Å beneath it as cut"}, "method": {"name": "r²SCAN on a slab", "program": "dft"}, "notes": ["The cut breaks 16.0 Fe–Ge (2.57 Å), 16.0 Fe–Hf (2.57 Å) and 16.0 Hf–Ge (2.97 Å) bonds per nm², besides 16.0 Fe–Fe (2.97 Å) contacts, for the two new faces together.", "The slab is bare and stoichiometric. A learned potential (PET-OMat) chose its cut and starting positions, from which r²SCAN relaxed it, with its middle held.", "The values leave out spin–orbit coupling.", "The remaining notes are on the crystal's structure and ground state.", "r²SCAN puts the magnetic metals Cr, Fe and Co too low in energy beside many of their compounds, so one that has been made can seem unstable, most of all where that element is among its competing phases.", "In an intermetallic compound, boride, carbide or silicide of a transition metal, the gap in r²SCAN can be too wide as well as too narrow.", "r²SCAN can choose the wrong magnetic order, or give one to a crystal that really has none."], "caution": "Some of these results are doubtful; see the notes after them.", "structure": {"cell": {"a": 5.938}, "sites": [["Fe", "8c", 0.25, 0.25, 0.25], ["Hf", "4a", 0, 0, 0], ["Ge", "4b", 0.5, 0.5, 0.5]], "relaxed_in": "r²SCAN", "starting_structure": "a calculated one from the Alexandria database", "slab": {"atoms": 36, "thickness_A": 18.9, "surface_cell": {"a": 4.2, "b": 5.94, "gamma": 90.0}}}, "values": {"surface_energy_J_per_m2": null, "ionisation_energy_eV": null, "electron_affinity_eV": null}, "ground_state": {"method": "r²SCAN", "program": "dft", "energy_above_hull_meV_per_atom": 275, "magnetic_order": "antiferromagnetic"}, "notes_on_the_results": {"notes": ["Those differ slightly, which adds to the error of any difference between the runs, and can by itself fail a check.", "The slab, or the cell that it's set against, may not have kept the crystal's state of spins and orbitals, since the slab has under a quarter of that cell's gap. So its figures are unreliable, and none is given as a value."], "on_the_method": {"known_error": "None applies, since it gives no value."}}, "run_times": {"this_property": ["The learned potential PET-OMat, first guess at the structure, which DFT may not use (4 atoms): 13 s on 4 vCPUs (AMD EPYC).", "The learned potential PET-OMat, screening and relaxations of candidate slabs, 3 runs (at most 96 atoms): from 28 s (1 face) to 81 s (7 faces) on 16 vCPUs (AMD EPYC), summing to 2.4 min.", "r²SCAN relaxation in a fixed cell, 6 runs (spin-polarised, cell with vacuum): from 1.9 min (36 atoms, 63 k-points, 4 steps) to 17 min (56 atoms, 45 k-points, 4 steps) on 16 vCPUs, summing to 36 min.", "r²SCAN single point, 8 runs (spin-polarised): from 82 s (28 atoms, 49 k-points, cell with vacuum) to 11 min (28 atoms, 169 k-points, cell with vacuum) on 16 vCPUs, summing to 42 min.", "r²SCAN single point, 6 runs (spin-polarised): from 64 s (4 atoms, 490 k-points) to 10 min (4 atoms, 4,030 k-points) on 4 vCPUs (Intel Xeon), summing to 32 min.", "HSE06 single point with band energies (4 atoms, 5×5×5 k-mesh, bands at 3 k-points, spin-polarised): 26 s on 16 vCPUs (Intel Xeon).", "r²SCAN single point with band energies, 2 runs (4 atoms, bands at 1 k-point, spin-polarised): 17 s (5×5×5 k-mesh) and 22 s (7×7×7 k-mesh) on 4 vCPUs (Intel Xeon).", "HSE06 single point, 2 runs (spin-polarised, cell with vacuum): 14 min (24 atoms, 20 k-points) and 28 min (20 atoms, 25 k-points) on 16 vCPUs (Intel Xeon).", "r²SCAN single point, 5 runs (spin-polarised, cell with vacuum): from 4.8 min (20 atoms, 25 k-points) to 25 min (28 atoms, 169 k-points) on 16 vCPUs, summing to 65 min.", "r²SCAN relaxation in a fixed cell, with its SCF unconverged (20 atoms, 36 k-points, spin-polarised, cell with vacuum): 3.5 min on 16 vCPUs (Intel Xeon).", "r²SCAN relaxation in a fixed cell, 3 runs (spin-polarised, cell with vacuum): from 9.9 min (20 atoms, 81 k-points, 3 steps) to 30 min (28 atoms, 81 k-points, 3 steps) on 16 vCPUs, summing to 61 min.", "HSE06 single point, with its SCF unconverged (40 atoms, 15 k-points, spin-polarised, cell with vacuum): 29 min on 16 vCPUs (Intel Xeon).", "HSE06 single point, unfinished (40 atoms, 15 k-points, spin-polarised, cell with vacuum): 6.3 h on 16 vCPUs (Intel Xeon).", "Together these used 178 vCPU-hours.", "These runs were for 4 cuts of its faces together."]}}